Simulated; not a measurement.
{"formula": "Mg3BiSb", "space_group": "P2_1/m", "property": "refractive index and optical absorption", "method": {"name": "r²SCAN+rVV10 by independent particles, moved to HSE06's gap, without excitons, local fields, phonons or spin–orbit coupling", "program": "dft", "known_error": "In our test on PbTe, whose gap spin–orbit coupling nearly closes, this method falsely made it a solar cell of 28% efficiency."}, "notes": ["If p, d or f levels of Bi and Sb form a band edge, spin–orbit coupling mixes them, which can brighten a weak or forbidden transition, though not one that parity forbids, and can shrink the spread between polarisations.", "The onsets share the error of HSE06's gap. In our tests on 56 compounds of Tl, Pb or Bi, HSE06 without spin–orbit coupling missed the measured gap by 0.5 eV on average, and was usually too wide.", "The remaining notes are on the crystal's structure and ground state.", "The ground state's two gaps alone don't show whether spin–orbit coupling has inverted the bands.", "Without spin–orbit coupling, the gap in r²SCAN+rVV10 of a compound of Pb, Bi or Po can be far wider than the real one, as it is in PbTe and Bi₂Te₃.", "With spin–orbit coupling a gap in r²SCAN+rVV10 is usually too narrow, unless the bands are inverted, so it needn't be nearer the real one than the gap without."], "caution": "Some of these results are doubtful; see the notes after them.", "structure": {"cell": {"a": 6.697, "b": 4.703, "c": 9.399, "beta": 92.25}, "sites": [["Mg", "2e", 0.0009, 0.25, 0.1502], ["Mg", "2e", 0.4782, 0.25, 0.622], ["Mg", "2e", 0.5141, 0.25, 0.139], ["Bi", "2e", 0.77, 0.25, 0.3965], ["Sb", "2e", 0.7499, 0.25, 0.8874]], "relaxed_in": "r²SCAN+rVV10", "starting_structure": "a calculated one from the Alexandria database"}, "values": {"refractive_index_at_long_wavelengths": 3.22, "electronic_permittivity": 10.3, "refractive_index_at_589_nm": 4.04, "refractive_index_at_589_nm_by_polarisation": {"along b": 3.86, "at 42° from c": 4.06, "at 44° from a": 4.19}, "birefringence_at_long_wavelengths": 0.09, "birefringence_at_589_nm": 0.329, "abbe_number": null, "onset_of_direct_absorption_at_1_per_μm_eV": 1.43, "onset_above_band_gap_eV": 0.69, "onset_of_direct_absorption_at_10_per_μm_eV": 2.29, "direct_absorption_at_589_nm_per_μm": 6.0, "efficiency_of_an_ideal_solar_cell_0.5_μm_thick_by_direct_absorption_percent": 12.7}, "ground_state": {"method": "r²SCAN+rVV10", "program": "dft", "energy_above_hull_meV_per_atom": 31, "magnetic_order": "none"}, "notes_on_the_results": {"notes": ["Spin–orbit coupling takes much of HSE06's least direct gap, so this spectrum, which lacks it, may be far from the real one.", "Every transition is moved up by 0.19 eV, which makes the least direct gap 0.83 eV, as in HSE06. The band gap in HSE06 is 0.75 eV, and without phonons nothing is absorbed between the two.", "The transition across r²SCAN+rVV10's least direct gap, at Γ, is forbidden or nearly so: its Kane energy 2|p|²/m is under 0.01 eV. The first transition at that point whose mean Kane energy is 1 eV or more lies 0.47 eV higher.", "Direct absorption that is under 1 per μm, but can still matter in a thick piece, begins at the least direct gap of 0.83 eV.", "Some polarisation reaches 1 per μm at 1.31 eV, and at 1.80 eV all of them do, a spread of 0.49 eV. The first polarisation lies along b and the last at 27° from c, 90° apart.", "Up to 8 eV, the mean ε₂, smoothed by 0.1 eV, has a peak of 24 at 3.5 eV.", "Light of 589 nm lies above the direct gap, so the index there is the real part of a complex one, which we haven't tested and which can change fast with the wavelength. The mean index rises by 0.5234 from 656 to 486 nm, for an Abbe number of 5.8, which doesn't count, since the crystal absorbs at or near those wavelengths.", "Sunlight (AM1.5G) offers 58.0 mA/cm² above the band gap of 0.75 eV, of which a film 500 nm thick on a mirror, with no reflection at its front, absorbs 30.7 by direct transitions. With only the radiative loss of a perfect absorber with that gap, a film's efficiency would be 12.7%.", "Spin–orbit coupling, which is left out, narrows the least direct gap by 0.34 eV, and may move the onsets by as much. The absorption at 589 nm could then be much stronger. A solar cell's efficiency could be far from this one.", "Spin–orbit coupling may invert these bands, which would make this spectrum's edge false.", "The remaining notes are on the crystal's structure and ground state.", "Another structure of this formula, one from the Materials Project in space group P3m1, lies 26 meV per atom below the crystal."]}, "run_times": {"this_property": ["HSE06 single point (10 atoms, 64 k-points): 17 s on 16 vCPUs (AMD EPYC).", "r²SCAN+rVV10 single point with independent-particle optics (10 atoms, 120 k-points, 60-point k-mesh for the optics, 113 bands, k·p interpolation between the k-points): 74 s on 4 vCPUs (AMD EPYC).", "r²SCAN+rVV10 single point with independent-particle optics (10 atoms, 120 k-points, 1 k-point for the optics, 17 empty bands): 27 s on 4 vCPUs (AMD EPYC).", "Together these used 11 vCPU-minutes."]}}